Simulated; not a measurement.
{"formula": "BaCuIn6", "space_group": "P4/mmm", "property": "plasma frequency and Fermi velocity", "method": {"name": "r²SCAN", "program": "The DFT code and BoltzTraP2 26.3.1", "known_error": "In our tests on 28 metals, its plasma frequencies missed the measured ones by 13% in the median and were mostly too high, most of all in the magnets Fe and FeSn, at 1.7 and 2.6 times the measured."}, "notes": ["BoltzTraP2 interpolated the bands from 1575 irreducible k-points. The sums over the Fermi surface are at 300 K, without spin–orbit coupling. The plasma frequency is Drude's, unscreened. All electrons are taken to have one mean free path λ, which isn't calculated. Correlations that make electrons heavier are left out."], "structure": {"cell": {"a": 4.864, "c": 8.945}, "sites": [["Ba", "1a", 0, 0, 0], ["Cu", "1b", 0, 0, 0.5], ["In", "2h", 0.5, 0.5, 0.156], ["In", "4i", 0, 0.5, 0.3381]], "relaxed_in": "r²SCAN", "starting_structure": "a calculated one from the Alexandria database"}, "values": {"plasma_frequency_eV": 4.47, "rms_fermi_velocity_1e5_m_per_s": 8.73, "resistivity_times_mean_free_path_1e-16_ohm_m2": 22.9, "lowest_plasma_frequency_eV": 3.54, "highest_plasma_frequency_eV": 4.87, "resistivity_times_mean_free_path_along_best_axis_1e-16_ohm_m2": 20.0, "resistivity_times_mean_free_path_along_worst_axis_1e-16_ohm_m2": 32.3}, "ground_state": {"method": "r²SCAN", "program": "dft", "energy_above_hull_meV_per_atom": 26, "magnetic_order": "none"}, "notes_on_the_results": {"notes": ["The plasma frequency is 4.87 eV in the ab plane and 3.54 along c, with a root mean square of 4.47. On their own k-mesh, these sums have 0.27 states per eV and atom at the Fermi level.", "The resistivity times λ is 20.0 × 10⁻¹⁶ Ω m² in the ab plane and 32.3 along c, with a harmonic mean of 22.9."]}, "run_times": {"this_property": ["r²SCAN single point with band energies, 2 runs (8 atoms, 192 k-points): 11 s (bands at 50 k-points) and 20 s (bands at 105 k-points) on 4 vCPUs (AMD EPYC).", "r²SCAN single point with band energies, 7 runs (8 atoms, 192 k-points): from 8 s (bands at 252 k-points) to 30 s (bands at 1,575 k-points) on 16 vCPUs (AMD EPYC), summing to 1.7 min.", "BoltzTraP2, band interpolation and Boltzmann transport, 5 runs (8 atoms, 4 bands): from 5 s (50 irreducible k-points) to 18 s (1,575 irreducible k-points) on 4 vCPUs (Intel Xeon), summing to 44 s.", "Together these used 32 vCPU-minutes."]}}